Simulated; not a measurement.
{"formula": "Hg2CdO2(SeO4)", "space_group": "P-1", "property": "orbital make-up of the electronic states", "method": {"name": "r²SCAN, with Löwdin's projections of the states", "program": "our DFT code", "known_error": "In our tests on 61 crystals, our DFT code and VASP agreed within 0.05 eV on a centre and 1 point on a share nine times in ten, but another choice of orbitals often changes a share by 10 to 60% of itself, and typically moves a centre by 0.1 eV, or by 0.3 for an early metal's d and 0.7 for a metal's p."}, "notes": ["Our DFT code projects the states on free atoms' orbitals, made orthogonal by Löwdin's method, and our own script averages over energy, so counts and shares are approximate.", "A shell's centre is the mean energy of the middle 80% of its filled states, over all its element's atoms, and its marks are the means around their 10% and 90% points. Its count includes its share of the bonds, so a formally empty shell has one too.", "What a shell has below the lowest energy that is counted, as in the 2s bands of N, O and F, is left out, so its count can be short.", "In our tests against measurement (in arXiv:1505.05245 and arXiv:2007.11150), r²SCAN put the d states of Zn and Cd 1.6 to 3.2 eV too high.", "Energies are from the valence-band top, and states are counted down to −12 eV, or −17 for Hg 5d and Cd 4d. A shell may have gaps between its marks, so its centre is a mean and needn't be a level. Weight in a distant band can pull a mark far out, and the centre too.", "The shares of the highest filled and the lowest empty state are means over any states that are degenerate with them. Those within 0.3 eV can differ, since a flatter band nearby can outweigh that state.", "These states are calculated without spin–orbit coupling, which would split Hg 5d and Se 4p.", "The remaining notes are on the crystal's structure and ground state.", "The gap of an oxide of Zn, Cd, In or tetravalent Sn in r²SCAN is often half the real one."], "caution": "Some of these results are doubtful; see the notes after them.", "structure": {"cell": {"a": 6.917, "b": 7.197, "c": 7.535, "alpha": 74.8, "beta": 68.01, "gamma": 64.23}, "sites": [["Hg", "2i", 0.1555, 0.3569, 0.2951], ["Hg", "2i", 0.3421, 0.6407, 0.7048], ["Cd", "2i", 0.3336, 0.1364, 0.7119], ["Se", "2i", 0.2026, 0.8683, 0.185], ["O", "2i", 0.0595, 0.0735, 0.6707], ["O", "2i", 0.1505, 0.4784, 0.7403], ["O", "2i", 0.2249, 0.081, 0.0437], ["O", "2i", 0.2746, 0.6776, 0.0651], ["O", "2i", 0.3644, 0.793, 0.3261], ["O", "2i", 0.4493, 0.1989, 0.3628]], "relaxed_in": "r²SCAN", "starting_structure": "a measured one from the Crystallography Open Database"}, "values": {"filled_shells": {"Hg 5d": {"electrons_per_atom": 9.7, "centre_eV": -5.22, "lower_mark_eV": -6.5, "upper_mark_eV": -3.3}, "Cd 4d": {"electrons_per_atom": 9.9, "centre_eV": -6.3, "lower_mark_eV": -7.1, "upper_mark_eV": -4.5}, "Se 4p": {"electrons_per_atom": 1.4, "centre_eV": -5.9, "lower_mark_eV": -7.1, "upper_mark_eV": -3.6}, "O 2p": {"electrons_per_atom": 5.0, "centre_eV": -2.78, "lower_mark_eV": -6.7, "upper_mark_eV": -0.8}}, "shares_within_0.3_eV_of_the_valence_band_top_percent": {"O 2p": 83, "Hg 5d": 11, "Cd 4d": 4, "the rest": 2}, "shares_within_0.3_eV_of_the_conduction_band_bottom_percent": {"O 2p": 21, "Hg 5d": 11, "the rest": 68}, "shares_of_the_highest_filled_state_percent": {"O 2p": 83, "Hg 5d": 12, "Cd 4d": 4, "the rest": 2}, "shares_of_the_lowest_empty_state_percent": {"O 2p": 19, "Hg 5d": 12, "the rest": 69}}, "ground_state": {"method": "r²SCAN", "program": "our DFT code", "energy_above_hull_meV_per_atom": 0, "magnetic_order": "none"}, "notes_on_the_results": {"notes": ["The rest of the states lies in shells that aren't named, such as most elements' outer s, or in no orbital, as between the atoms. At the conduction-band bottom it is so large that the named shells are a poor description. Most metals' empty p shells aren't projected on, so their neighbours' counts and shares take in part of that weight."]}, "run_times": {"this_property": ["Our DFT code, r²SCAN single point with density of states (20 atoms, 80 k-points, 720-point k-mesh for the density of states): 79 s on 16 vCPUs (AMD EPYC)."]}}